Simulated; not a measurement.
{"formula": "Cs2Al2As2O7", "space_group": "Imm2", "property": "Raman spectrum", "method": {"name": "harmonic modes at Γ, from force constants, Born charges and Raman tensors by perturbation theory in r²SCAN, with Placzek's formula for a powder's areas at 532 nm and 300 K, off resonance", "program": "The DFT code, with our own scripts for the modes, their symmetries and their areas", "known_error": "In our tests on 40 insulators, half of 110 measured Raman lines were met within 1.4%, and nine in ten within 7%; the line of largest area was the one that is measured strongest in 8 of 10 crystals (whose spectra we took from memory), and no efficiency was set against a measured one."}, "notes": ["Strongest means of largest area. Widths aren't calculated, and a narrow line may stand taller.", "Only a few kinds of bond are examined in naming a mode's motion, so it may also stretch others.", "Stability away from Γ wasn't calculated.", "The remaining notes are on the crystal's structure and ground state.", "The gap in r²SCAN is typically 20 to 30% too narrow, by our tests."], "caution": "Some of these results are doubtful; see the notes after them.", "structure": {"cell": {"a": 5.485, "b": 10.058, "c": 8.894}, "sites": [["Cs", "2a", 0, 0, 0], ["Cs", "2b", 0, 0.5, 0.1463], ["Al", "4d", 0, 0.162, 0.406], ["As", "4d", 0, 0.2984, 0.7269], ["O", "2a", 0, 0, 0.3429], ["O", "4d", 0, 0.1608, 0.6049], ["O", "8e", 0.2433, 0.2464, 0.8437]], "relaxed_in": "r²SCAN", "starting_structure": "a calculated one from the Materials Project"}, "values": {"lines_allowed_by_symmetry": 36, "strongest_line_cm-1": 503, "strongest_line_percent_of_area": 30, "strongest_line_efficiency_1e-9_per_cm_per_sr": 39, "total_efficiency_1e-9_per_cm_per_sr": 130, "lines": [{"frequency_cm-1": 22, "symmetry": "B1", "area_percent_of_strongest": null, "kinetic_energy_and_motion": "O 79%, Cs 20%"}, {"frequency_cm-1": 37, "symmetry": "A2", "area_percent_of_strongest": null, "kinetic_energy_and_motion": "O 50%, As 42%"}, {"frequency_cm-1": 52, "symmetry": "A1", "area_percent_of_strongest": 4, "kinetic_energy_and_motion": "Cs 84%"}, {"frequency_cm-1": 53, "symmetry": "B2", "area_percent_of_strongest": 9, "kinetic_energy_and_motion": "Cs 95%"}, {"frequency_cm-1": 54, "symmetry": "B1", "area_percent_of_strongest": 6, "kinetic_energy_and_motion": "Cs 74%"}, {"frequency_cm-1": 75, "symmetry": "A1", "area_percent_of_strongest": 5, "kinetic_energy_and_motion": "Cs 70%"}, {"frequency_cm-1": 77, "symmetry": "B2", "area_percent_of_strongest": 3, "kinetic_energy_and_motion": "Cs 51%, As 26%, O 17%"}, {"frequency_cm-1": 81, "symmetry": "B1", "area_percent_of_strongest": 1, "kinetic_energy_and_motion": "Cs 59%, O 26%"}, {"frequency_cm-1": 120, "symmetry": "B2", "area_percent_of_strongest": "<1", "kinetic_energy_and_motion": "As 58%, O 31%"}, {"frequency_cm-1": 122, "symmetry": "B1", "area_percent_of_strongest": "<1", "kinetic_energy_and_motion": "O 76%"}, {"frequency_cm-1": 140, "symmetry": "A1", "area_percent_of_strongest": 7, "kinetic_energy_and_motion": "As 72%, O 27%"}, {"frequency_cm-1": 171, "symmetry": "A2", "area_percent_of_strongest": 7, "kinetic_energy_and_motion": "O 67%, As 33%"}, {"frequency_cm-1": 199, "symmetry": "A1", "area_percent_of_strongest": 19, "kinetic_energy_and_motion": "O 68%, As 17%"}, {"frequency_cm-1": 245, "symmetry": "B2", "area_percent_of_strongest": "<1", "kinetic_energy_and_motion": "O 35%, Al 34%, As 31%"}, {"frequency_cm-1": 268, "symmetry": "A2", "area_percent_of_strongest": 8, "kinetic_energy_and_motion": "O 100%"}, {"frequency_cm-1": 279, "symmetry": "B1", "area_percent_of_strongest": "<1", "kinetic_energy_and_motion": "O 91%"}, {"frequency_cm-1": 288, "symmetry": "A1", "area_percent_of_strongest": 6, "kinetic_energy_and_motion": "O 74%, Al 15%"}, {"frequency_cm-1": 296, "symmetry": "B2", "area_percent_of_strongest": "<1", "kinetic_energy_and_motion": "O 65%, Al 27%"}, {"frequency_cm-1": 305, "symmetry": "A2", "area_percent_of_strongest": "<1", "kinetic_energy_and_motion": "O 62%, Al 36%"}, {"frequency_cm-1": 335, "symmetry": "B2", "area_percent_of_strongest": "<1", "kinetic_energy_and_motion": "O 61%, Al 31%"}, {"frequency_cm-1": 355, "symmetry": "A1", "area_percent_of_strongest": 5, "kinetic_energy_and_motion": "O 76%, Al 17%"}, {"frequency_cm-1": 374, "symmetry": "B1", "area_percent_of_strongest": 1, "kinetic_energy_and_motion": "O 80%, Al 17%"}, {"frequency_cm-1": 503, "symmetry": "A1", "area_percent_of_strongest": 100, "kinetic_energy_and_motion": "O 66%, As 18%, Al 16%"}, {"frequency_cm-1": 509, "symmetry": "B2", "area_percent_of_strongest": 16, "kinetic_energy_and_motion": "O 60%, Al 26%"}, {"frequency_cm-1": 546, "symmetry": "B1", "area_percent_of_strongest": 18, "kinetic_energy_and_motion": "O 40%, Al 39%, As 21%"}, {"frequency_cm-1": 554, "symmetry": "A2", "area_percent_of_strongest": 11, "kinetic_energy_and_motion": "O 42%, Al 38%, As 20%"}, {"frequency_cm-1": 597, "symmetry": "A1", "area_percent_of_strongest": 10, "kinetic_energy_and_motion": "O 46%, Al 41%"}, {"frequency_cm-1": 602, "symmetry": "B2", "area_percent_of_strongest": 3, "kinetic_energy_and_motion": "O 59%, Al 24%, As 17%"}, {"frequency_cm-1": 657, "symmetry": "A1", "area_percent_of_strongest": 24, "kinetic_energy_and_motion": "Al 57%, O 36%"}, {"frequency_cm-1": 734, "symmetry": "A2", "area_percent_of_strongest": 4, "kinetic_energy_and_motion": "O 79%, Al 18%; stretches Al–O and As–O"}, {"frequency_cm-1": 736, "symmetry": "B1", "area_percent_of_strongest": 5, "kinetic_energy_and_motion": "O 78%, Al 19%; stretches Al–O and As–O"}, {"frequency_cm-1": 754, "symmetry": "A1", "area_percent_of_strongest": 4, "kinetic_energy_and_motion": "O 81%, Al 15%; stretches Al–O and As–O"}, {"frequency_cm-1": 796, "symmetry": "B2", "area_percent_of_strongest": 12, "kinetic_energy_and_motion": "O 87%; stretches As–O and Al–O"}, {"frequency_cm-1": 875, "symmetry": "B2", "area_percent_of_strongest": 8, "kinetic_energy_and_motion": "O 85%; stretches Al–O and As–O"}, {"frequency_cm-1": 878, "symmetry": "A1", "area_percent_of_strongest": 35, "kinetic_energy_and_motion": "O 89%; stretches As–O and Al–O"}, {"frequency_cm-1": 940, "symmetry": "B2", "area_percent_of_strongest": 1, "kinetic_energy_and_motion": "O 79%, Al 21%; stretches Al–O"}], "optical_modes_by_where_symmetry_allows_them": {"Raman": "6A2", "Raman and infrared": "11A1 + 8B1 + 11B2"}, "mean_electronic_permittivity": 2.79}, "ground_state": {"method": "r²SCAN", "program": "dft", "energy_above_hull_meV_per_atom": 0, "magnetic_order": "none"}, "notes_on_the_results": {"notes": ["Its lines under 50 cm⁻¹ aren't counted among the strongest, in the shares or in the efficiencies. They lie close to the laser's own line, and their areas go nearly as the inverse square of an unsure frequency. As calculated, and in percent of the strongest line above 50 cm⁻¹, those areas are 109 at 22 and under 1 at 37 cm⁻¹.", "In the vibration at 503 cm⁻¹, with the largest move of an atom taken as 0.1 Å, the first-order changes of length include +0.02 to +0.09 Å for Al–O (1.72 to 1.77 Å long, and changing most at 1.72), +0.02 to +0.04 Å for As–O (1.76 to 1.77 Å long) and −0.10 to −0.04 Å for Cs–O (3.05 to 3.35 Å long, and changing most at 3.05).", "For the three strongest lines above 50 cm⁻¹, the sites with at least 15% of the kinetic energy are: O3 (36%), As (18%), O2 (17%) and Al (16%) in the A1 line at 503 cm⁻¹; O3 (55%) and O2 (34%) in the A1 line at 878 cm⁻¹; Al (57%) and O3 (22%) in the A1 line at 657 cm⁻¹. An element's sites are numbered in the structure's order.", "Polar modes are given at their transverse frequencies, with only the Raman area that is scattered within about 15 cm⁻¹ of those. Their longitudinal and oblique waves scatter at other frequencies, up to 965 cm⁻¹, and are left out of the lines, the total and the shares."]}, "run_times": {"this_property": ["r²SCAN DFPT Γ-point phonons, permittivity and Born charges with their ground state (13 atoms, 45 k-points, further k-points of its own for the field's response): 32 s on 16 vCPUs (AMD EPYC).", "r²SCAN DFPT Raman tensors and χ⁽²⁾ with their ground state (13 atoms, 3×3×3 k-mesh, 4×4×4 k-mesh for the density and further k-points of its own for the field's response): 28 s on 16 vCPUs (AMD EPYC).", "Together these used 16 vCPU-minutes."]}}